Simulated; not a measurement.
{"reaction": "SCl2 → SCl + Cl", "what": "Loss of Cl from sulfur dichloride as a radical, in the gas", "about": "Each species is calculated as one uncharged molecule in vacuum, in its lowest form found, whatever its form in a real solid, liquid or vapour. Molecules are chosen to fill series, and some have never been made.", "series": ["Loss of Cl from MCl2 as a radical, in the gas", "Loss of X from SX2 as a radical, in the gas"], "method": {"program": "The DFT code, in Gaussian basis sets, with all electrons and scalar relativity (X2C).", "structures": "Shapes, conformers and spins were searched with the learned potential OrbMol-v2. The lowest few of each spin were then relaxed in PBE0-D3(BJ), which also gave the harmonic vibrations. That used x2c-TZVPPall on C and H, and the energies' basis on other atoms.", "energies": "Single points on those structures, each with a search for lower electronic states, in x2c-TZVPPall (quadruple zeta from K on) with added diffuse functions, and with no counterpoise correction. Open shells are unrestricted, and so is a singlet where that lowers it. Each species has the spin that is lowest in ωB97M-V, which is the main method. ωB97M(2) is a double hybrid.", "CCSD(T)": "On restricted Hartree–Fock orbitals, in x2c-TZVPPall, plus MP2's change on going to x2c-QZVPPall with added diffuse functions. Hf to Hg instead have cc-pwCVTZ-PP and cc-pwCVQZ-PP, with core potentials. The valence is correlated, with any shells just under it, and the rest is frozen. It isn't extrapolated to a complete basis.", "thermal_terms": "An ideal gas at 1 bar, of rigid rotors with PBE0-D3(BJ)'s unscaled harmonic vibrations. The entropy of modes under about 100 cm⁻¹ is damped by Grimme's formula. Only one conformer counts, so entropies and free energies of floppy molecules are rough. All the methods share these terms, and the spin–orbit shift.", "charges_and_bond_orders": "Intrinsic charges and spin populations come from the DFT code's own form of intrinsic atomic orbitals, and bond orders are Wiberg–Mayer indices in similar orbitals.", "spin_orbit_coupling": "Only degenerate radicals' first-order lowering is counted, from their PBE0 orbitals, or for a free atom from the DFT code's built-in PBE atom."}, "check_against_measurements": "This reaction counts as unchecked, as the check had too few cases like it. On 36 measured main-group bond enthalpies (nearly all to H, halogens or alkyls, and none of them to Ga or In), ωB97M-V is off by a mean of 10 kJ/mol (3.1%), and passes the marks that were set beforehand.", "check_of_the_search": "Of 139 random reactions that were searched again, with 2.5 times the effort and other random starts, 0 of 263 species and 2 of 32 saddles came out over 4 kJ/mol lower. The largest fall in a barrier was 41 kJ/mol (13%). The reaction enthalpies moved by a mean of 0.1 kJ/mol (0.04%). That leaves out 1 whose repeat hadn't ended.", "products_less_reactants": {"enthalpy_at_298_K_kJ_per_mol": {"ωB97M-V": 257.5, "PBE0-D3(BJ)": 255.7, "r²SCAN-D4": 254.6, "ωB97M(2)": 250.5, "CCSD(T)": 244.3}, "agreement": "The 5 values agree on its sign. They span 13 kJ/mol, or 5% of ωB97M-V's.", "its_parts_kJ_per_mol": {"ωB97M-V electronic energy": 264.5, "spin–orbit shift": -6.5, "PBE0-D3(BJ) zero-point energy": -4.1, "heating to 298 K": 3.5}, "PBE0-D3(BJ)_entropy_at_298_K_J_per_mol_K": 120, "ωB97M-V_Gibbs_energy_at_1_bar_kJ_per_mol": {"298 K": 222, "500 K": 197, "700 K": 172}, "D3(BJ)_dispersion's_part_of_PBE0's_value_kJ_per_mol": 4.7}, "the_broken_bond_in_PBE0-D3(BJ)": {"ligand": "Cl", "distances_Å": {"S–Cl": 2.009}, "bond_order": 0.98, "relaxed_force_constant_N_per_m": 284, "ligand's_intrinsic_charge_e": -0.13, "ligand's_Bader_charge_e": -0.23, "electronic_energy_to_part_the_unrelaxed_fragments_kJ_per_mol": 264, "their_relaxation_afterwards_kJ_per_mol": {"the rest": -2, "the ligand": 0}}, "ceilings_on_the_rate": {"method": "A rough ceiling, as no path was searched: the equilibrium constant, times the rate at which the two products would rejoin if every collision of hard spheres 5 Å across did so, and at most kT/h. A barrier to rejoining, a change of spin or the need to line up makes the real rate lower, perhaps by powers of ten. It's the forward rate alone, in the high-pressure limit, so a small molecule at a reactor's pressure can be far slower, and a surface far faster. The rates aren't checked against measurements, and an error of 10 kJ/mol changes one 8-fold at 300 °C. The methods share their entropies, whose error can be tenfold too, and isn't in the spread.", "200 °C": {"log10_of_the_rate_per_s": {"ωB97M-V": -12.2, "PBE0-D3(BJ)": -12.1, "r²SCAN-D4": -11.9, "ωB97M(2)": -11.5, "CCSD(T)": -10.8}, "spread_across_methods_in_powers_of_ten": 1.5, "in_ωB97M-V": {"set_by": "the products' parting", "ΔH_kJ_per_mol": 259, "log10_of_the_prefactor_of_exp(−ΔH/RT)_per_s": 16.3}}, "300 °C": {"log10_of_the_rate_per_s": {"ωB97M-V": -7.3, "PBE0-D3(BJ)": -7.1, "r²SCAN-D4": -7.0, "ωB97M(2)": -6.7, "CCSD(T)": -6.1}, "spread_across_methods_in_powers_of_ten": 1.2, "in_ωB97M-V": {"set_by": "the products' parting", "ΔH_kJ_per_mol": 259, "log10_of_the_prefactor_of_exp(−ΔH/RT)_per_s": 16.3}}, "400 °C": {"log10_of_the_rate_per_s": {"ωB97M-V": -3.8, "PBE0-D3(BJ)": -3.7, "r²SCAN-D4": -3.6, "ωB97M(2)": -3.3, "CCSD(T)": -2.8}, "spread_across_methods_in_powers_of_ten": 1.0, "in_ωB97M-V": {"set_by": "the products' parting", "ΔH_kJ_per_mol": 260, "log10_of_the_prefactor_of_exp(−ΔH/RT)_per_s": 16.3}}}, "species": [{"species": "SCl2", "name": "sulfur dichloride", "formula": "Cl2S", "spin": "singlet", "starts_relaxed": {"by the learned potential": 8, "by DFT, until clearly higher": 3}, "in_PBE0-D3(BJ)": {"bonds_to_the_centre": [{"ligand": "Cl", "count": 2, "distances_Å": {"S–Cl": 2.009}, "bond_order": 0.98, "relaxed_force_constant_N_per_m": 284, "ligand's_intrinsic_charge_e": -0.13}], "angles_degrees": {"Cl–S–Cl": [104]}, "centre's_charge_e": {"intrinsic": 0.25, "Bader": 0.46}, "dipole_moment_D": 0.33, "highest_filled_level_eV": -7.15, "orbital_gap_eV": 4.76, "zero_point_energy_kJ_per_mol": 7.7, "entropy_at_298_K_J_per_mol_K": 281, "strongest_harmonic_infrared_bands_[cm⁻¹,km/mol]": [[536, 82]], "atoms_Å": "S 0.000 0.000 0.000; Cl -0.232 0.345 1.966; Cl 1.544 -1.283 -0.079"}}, {"species": "SCl", "name": "sulfur monochloride", "formula": "ClS", "spin": "doublet", "⟨S²⟩_in_ωB97M-V": 0.753, "starts_relaxed": {"by the learned potential": 8, "by DFT, until clearly higher": 1}, "in_PBE0-D3(BJ)": {"bonds_to_the_centre": [{"ligand": "Cl", "count": 1, "distances_Å": {"S–Cl": 1.97}, "bond_order": 1.23, "relaxed_force_constant_N_per_m": 351, "ligand's_intrinsic_charge_e": -0.04}], "centre's_charge_e": {"intrinsic": 0.04, "Bader": 0.22}, "centre's_intrinsic_spin_population": 0.85, "dipole_moment_D": 0.02, "highest_filled_level_eV": -7.04, "orbital_gap_eV": 2.58, "zero_point_energy_kJ_per_mol": 3.6, "entropy_at_298_K_J_per_mol_K": 236, "strongest_harmonic_infrared_bands_[cm⁻¹,km/mol]": [[595, 23]], "atoms_Å": "S 0.000 0.000 0.000; Cl -0.143 0.444 1.914"}}, {"species": "Cl", "name": "chlorine atom", "formula": "Cl", "smiles": "[Cl]", "spin": "doublet", "⟨S²⟩_in_ωB97M-V": 0.752}], "run_times": ["search over shapes, conformers and spins, with the learned potential OrbMol-v2, 2 runs (2 to 3 atoms): 10 to 14 s each on 4 vCPUs (AMD EPYC).", "PBE0-D3(BJ) relaxations and vibrations, in the DFT code, 3 runs (1 to 3 atoms): 5 to 42 s each on 4 vCPUs (AMD EPYC, Intel Xeon).", "single points in four functionals, with PBE0's charges and bond orders, in the DFT code, 3 runs (1 to 3 atoms): 7 to 22 s each on 4 vCPUs (AMD EPYC, Intel Xeon).", "CCSD(T) in a triple-zeta basis, and MP2 in a quadruple-zeta one, in the DFT code, 3 runs (1 to 3 atoms): 4 to 9 s each on 4 vCPUs (AMD EPYC).", "PBE0-D3(BJ) single points of the two unrelaxed fragments, in the DFT code (2 atoms): 5 s on 4 vCPUs (AMD EPYC)."]}